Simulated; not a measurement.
{"molecule": "MoBr3", "what": "How molybdenum tribromide ionises, takes up an electron and breaks into ions, in the gas", "formula": "Br3Mo", "about": "Each species is calculated as one molecule in vacuum, in its lowest form found. Molecules are chosen to fill series, and some have never been made.", "series": ["The ions of MBr3, in the gas", "The ions of MoBr2X, in the gas", "The ions of MoX3, in the gas", "The ions of MoCp₃₋ₙBrₙ, in the gas", "The ions of MoClₙBr3, in the gas", "The ions of MoCl₃₋ₙBrₙ, in the gas", "The ions of MoBrₙ, in the gas", "Ions by the loss of Br from MBr3, in the gas", "Ions by the loss of Br from MoBr2X, in the gas", "Ions by the loss of X from MoBr2X, in the gas", "Ions by the loss of X from MoX3, in the gas", "Ions by the loss of Br from MoCp₃₋ₙBrₙ, in the gas", "Ions by the loss of Br from MoClₙBr3, in the gas", "Ions by the loss of Br from MoCl₃₋ₙBrₙ, in the gas", "Ions by the loss of Br from MoBrₙ, in the gas"], "method": {"program": "PySCF 2.15.1, with density fitting. Our own code converges most of its orbitals, by direct minimisation, moves the atoms, and does some of its sums in a faster order.", "structures": "Relaxed in ωB97X-D3(BJ) and def2-TZVP (def2-SVP on C and H past 12 atoms), with core potentials beyond Kr, and with diffuse s and p functions for an anion. Differences of its forces gave the harmonic vibrations. Hirshfeld's charges and spins rest on spherical, spin-restricted Hartree–Fock atoms in their ground configurations, with fractional fillings.", "search": "A neutral's shapes, conformers and spins were searched with the learned potential OrbMol-v2, and then with DFT. Each ion was relaxed in its likely spins, first in def2-SVP, from the neutral's structure, from forms that the potential proposed and, with up to 8 atoms, from stretched and bent ones. It's the lowest form that any start reached, even if its bonds changed. Other isomers weren't searched for, and may lie lower.", "energies": "Differences of single points on those structures, with all electrons and scalar relativity (X2C), in x2c-TZVPPall with diffuse s, p and d functions (on H, x2c-TZVPall with a diffuse s). Each electronic state is the lowest found in ωB97X-D3(BJ), and the other methods start from it. Open shells are unrestricted, and so is a singlet where that was found to lower it. The main method is ωB97M-V, whose VV10 term is added after convergence, and B2GP-PLYP is a double hybrid. Each species has the spin that is lowest in ωB97M-V, unless all three other functionals put another lower. PBE0, and r²SCAN more so, tend to spread a hole or an extra electron too widely, which makes such ions too stable. An anion counts only if it holds its electron, in ωB97M-V and at its own structure, since the energy of one that doesn't depends on the basis.", "CCSD(T)": "On BHandHLYP's determinant of the same state, in x2c-QZVPPall with diffuse s to f functions (on H, x2c-TZVPPall with diffuse s and p). The empty orbitals are cut to the natural ones with fillings over about 10⁻⁴, and MP2 adds the rest. The valence is correlated, with the outer core of groups 1 to 12 and the filled d shell of groups 13 and 14. It isn't extrapolated to a complete basis.", "shared_terms": "Every method's value includes the same spin–orbit shift, from two-component X2C with Boettger's screening, in a split-valence basis, with 30% exact and 70% non-collinear Slater exchange, whose spin part is scaled where a transition metal's spin would otherwise change. In tests that scaling itself lowered a state by up to 0.14 eV (2% of an ionisation energy), and which states had it isn't recorded. The shift can also miss much of a degenerate level's lowering, which matters most in small radicals of heavy metals. Adiabatic values and thresholds are for 0 K, with the same unscaled zero-point energies. Vertical ones have none. An affinity is positive where the anion lies below the neutral.", "neutrals_whose_search_was_refined_in_PBE0-D3(BJ)_in_dft": ["MoBr3", "MoBr2"]}, "checks_against_measurements": ["On 24 measured vertical ionisation energies of transition metals' compounds (d⁰ and d¹⁰ halides and oxides, metallocenes and two carbonyls), ωB97M-V is off by a mean of 0.22 eV (2.3%), which passes the limit of 5% that was set beforehand, as do its trends. It had no case like this one, so this counts as unchecked.", "On 23 measured adiabatic ionisation energies of transition metals' compounds (small oxides, carbonyls, Cp compounds and three monofluorides), ωB97M-V is off by a mean of 0.22 eV (2.9%), which passes the limit of 5% that was set beforehand, as do its trends. It had no case like this one, so this counts as unchecked.", "On 36 measured adiabatic electron affinities of transition metals' compounds (mostly oxides and carbonyls, with only two halides), ωB97M-V is off by a mean of 0.20 eV (9.8%), which passes the limit of 12% that was set beforehand, as do its trends. It had no case like this one, so this counts as unchecked.", "On 14 measured vertical detachment energies (two thirds of them of metal halides' closed-shell anions), ωB97M-V is off by a mean of 0.13 eV (2.7%), but that is too few to judge. It gave no value for 1 more. Its mean signed error is -2.0%, and its largest is 0.22 eV. Its differences between related molecules are 17% off, and 5 of the 5 that are clearly not zero have the right sign. The other methods' mean errors are PBE0-D3(BJ) 11.1% on 14, r²SCAN-D4 15.0% on 14, B2GP-PLYP-D3(BJ) 5.4% on 14, CCSD(T) 1.2% on 14.", "On 16 measured thresholds of dissociative ionisation (of halomethanes, three hydrides and three carbonyls), ωB97M-V is off by a mean of 0.25 eV (2.1%), which passes the limit of 3% that was set beforehand, as do its trends. It had no case like this one, so this counts as unchecked.", "Vertical affinities and the other thresholds have no check of their own."], "check_of_the_search": "120 of these molecules, of up to 25 atoms, were drawn at random and calculated again from other starts, with twice the search. Of 63 main-group ones, 59 kept their ionisation energies and adiabatic affinity within 0.05 eV (about 0.5% of an ionisation energy), and in 1 a value changed by over 0.2 eV or only one search found the ion. Of 57 with a transition metal, 54 kept their ionisation energies and adiabatic affinity within 0.05 eV (about 0.5% of an ionisation energy), and in none a value changed by over 0.2 eV or only one search found the ion.", "check_in_a_second_code": "Psi4 1.11 repeated ωB97M-V's single points for 56 small molecules drawn at random, from its own first guess and with no search for the electronic state. Of 99 adiabatic ionisation energies and affinities, 88 agree within 0.02 eV (about 0.2% of an ionisation energy, or 1% of an affinity), and 9 differ by over 0.1 eV. In 8 of those Psi4's total energies are the higher, as they would be if it stopped in a higher state. The median difference is 0.3 meV. ", "ionisation": {"vertical_ionisation_energy": {"eV": {"ωB97M-V": 9.0, "PBE0-D3(BJ)": 8.78, "r²SCAN-D4": 8.51, "B2GP-PLYP-D3(BJ)": 8.56, "CCSD(T)": 8.72}, "agreement": "They agree on its sign, and span 0.49 eV (5% of ωB97M-V's).", "of_which_eV": {"spin–orbit": -0.05}}, "adiabatic_ionisation_energy": {"eV": {"ωB97M-V": 8.84, "PBE0-D3(BJ)": 8.64, "r²SCAN-D4": 8.44, "B2GP-PLYP-D3(BJ)": 8.45, "CCSD(T)": 8.64}, "agreement": "They agree on its sign, and span 0.40 eV (5% of ωB97M-V's).", "of_which_eV": {"zero-point": 0.0, "spin–orbit": -0.02}}, "the_ion's_relaxation_from_the_neutral's_structure_in_ωB97M-V_eV": -0.19, "the_orbital_that_is_emptied_in_ωB97M-V": {"percent_on": {"Mo 4d": 66, "Br 4p": 32}, "rms_radius_Å": 1.7, "without_that_electron_it_is_a": "triplet"}}, "attachment": {"vertical_electron_affinity": {"eV": {"ωB97M-V": 2.13, "PBE0-D3(BJ)": 2.04, "r²SCAN-D4": 1.92, "B2GP-PLYP-D3(BJ)": 1.96, "CCSD(T)": 2.08}, "agreement": "They agree on its sign, and span 0.21 eV (10% of ωB97M-V's).", "of_which_eV": {"spin–orbit": -0.01}}, "adiabatic_electron_affinity": {"eV": {"ωB97M-V": 2.79, "PBE0-D3(BJ)": 2.63, "r²SCAN-D4": 2.53, "B2GP-PLYP-D3(BJ)": 2.58, "CCSD(T)": 2.74}, "agreement": "They agree on its sign, and span 0.26 eV (9% of ωB97M-V's).", "of_which_eV": {"zero-point": 0.02, "spin–orbit": -0.01}}, "anion's_vertical_detachment_energy": {"eV": {"ωB97M-V": 3.32, "PBE0-D3(BJ)": 3.16, "r²SCAN-D4": 3.01, "B2GP-PLYP-D3(BJ)": 3.12, "CCSD(T)": 3.22}, "agreement": "They agree on its sign, and span 0.31 eV (9% of ωB97M-V's).", "of_which_eV": {"spin–orbit": -0.02}}, "the_ion's_relaxation_from_the_neutral's_structure_in_ωB97M-V_eV": -0.64, "the_extra_electron's_orbital_in_the_relaxed_anion_in_ωB97M-V": {"percent_on": {"Mo 4d": 63, "Br 4p": 33}, "rms_radius_Å": 1.9, "without_that_electron_it_is_a": "quartet"}}, "breaking": {"a_threshold_is": "The least energy that an electron has to bring, for two parts at rest in their lowest forms. An ion can appear later than that, since no barrier or rate of breaking is calculated, and attachment happens only at the molecule's resonances, which aren't calculated either. A negative threshold means that the step gives out energy. To break a bond into neutrals or an ion pair, an electron usually has to excite the molecule first, which can take several eV more than the energy given. Only the breaks that are listed were calculated, and another, such as one within a ligand or the loss of H2 or HX, may need less.", "breaks": [{"parts": [{"species": "MoBr2", "name": "molybdenum dibromide", "spins": {"MoBr2": "quintet", "MoBr2⁺": "quartet", "MoBr2⁻": "sextet"}, "in_ωB97M-V_eV": {"adiabatic ionisation energy": 8.54, "adiabatic electron affinity": 2.59}}, {"species": "Br", "name": "bromine atom", "spins": {"Br": "doublet", "Br⁺": "triplet", "Br⁻": "singlet"}, "in_ωB97M-V_eV": {"adiabatic ionisation energy": 11.71, "adiabatic electron affinity": 3.23}}], "thresholds": [{"bond dissociation energy at 0 K": "MoBr3 → MoBr2 + Br", "eV": {"ωB97M-V": 3.19, "PBE0-D3(BJ)": 3.33, "r²SCAN-D4": 3.43, "B2GP-PLYP-D3(BJ)": 3.42, "CCSD(T)": 3.28}, "agreement": "They agree on its sign, and span 0.24 eV (8% of ωB97M-V's).", "of_which_eV": {"zero-point": -0.03, "spin–orbit": -0.15}}, {"dissociative ionisation": "e⁻ + MoBr3 → MoBr2⁺ + Br + 2 e⁻", "eV": {"ωB97M-V": 11.73, "PBE0-D3(BJ)": 11.75, "r²SCAN-D4": 11.73, "B2GP-PLYP-D3(BJ)": 11.74, "CCSD(T)": 11.71}, "agreement": "They agree on its sign, and span 0.04 eV (0% of ωB97M-V's).", "of_which_eV": {"zero-point": -0.02, "spin–orbit": -0.16}, "dissociation_energy_of_MoBr3⁺_into_these_in_ωB97M-V_eV": 2.89}, {"dissociative ionisation": "e⁻ + MoBr3 → MoBr2 + Br⁺ + 2 e⁻", "eV": {"ωB97M-V": 14.9, "PBE0-D3(BJ)": 15.08, "r²SCAN-D4": 15.24, "B2GP-PLYP-D3(BJ)": 15.1, "CCSD(T)": 14.96}, "agreement": "They agree on its sign, and span 0.34 eV (2% of ωB97M-V's).", "of_which_eV": {"zero-point": -0.03, "spin–orbit": -0.2}, "dissociation_energy_of_MoBr3⁺_into_these_in_ωB97M-V_eV": 6.06}, {"dissociative attachment": "e⁻ + MoBr3 → MoBr2⁻ + Br", "eV": {"ωB97M-V": 0.6, "PBE0-D3(BJ)": 0.74, "r²SCAN-D4": 0.89, "B2GP-PLYP-D3(BJ)": 0.86, "CCSD(T)": 0.6}, "agreement": "They agree on its sign, and span 0.29 eV (48% of ωB97M-V's).", "of_which_eV": {"zero-point": -0.04, "spin–orbit": -0.14}, "dissociation_energy_of_MoBr3⁻_into_these_in_ωB97M-V_eV": 3.38}, {"dissociative attachment": "e⁻ + MoBr3 → MoBr2 + Br⁻", "eV": {"ωB97M-V": -0.04, "PBE0-D3(BJ)": 0.06, "r²SCAN-D4": 0.1, "B2GP-PLYP-D3(BJ)": 0.19, "CCSD(T)": 0.02}, "agreement": "They leave its sign open, as one is within 0.05 eV of zero, and span 0.23 eV.", "of_which_eV": {"zero-point": -0.03, "spin–orbit": 0.01}, "dissociation_energy_of_MoBr3⁻_into_these_in_ωB97M-V_eV": 2.74}, {"ion pair": "e⁻ + MoBr3 → MoBr2⁺ + Br⁻ + e⁻", "eV": {"ωB97M-V": 8.5, "PBE0-D3(BJ)": 8.49, "r²SCAN-D4": 8.41, "B2GP-PLYP-D3(BJ)": 8.5, "CCSD(T)": 8.44}, "agreement": "They agree on its sign, and span 0.09 eV (1% of ωB97M-V's).", "of_which_eV": {"zero-point": -0.02, "spin–orbit": -0.01}}]}], "notes": ["In ωB97M-V the lowest dissociative ionisation here is e⁻ + MoBr3 → MoBr2⁺ + Br + 2 e⁻, at 11.73 eV. It's the lowest in the other methods too.", "In ωB97M-V the lowest dissociative attachment here is e⁻ + MoBr3 → MoBr2 + Br⁻, at -0.04 eV. It's the lowest in the other methods too."]}, "structures": [{"species": "MoBr3", "spin": "quartet", "⟨S²⟩_in_ωB97M-V": 3.77, "spins_relaxed": ["doublet", "quartet"], "in_ωB97X-D3(BJ)": {"parts": [{"part": "Mo", "count": 1, "Hirshfeld_charge_e": 0.47, "Hirshfeld_spin": 2.71}, {"part": "Br", "count": 3, "distances_Å": {"Mo–Br": 2.373}, "Hirshfeld_charge_e": -0.15, "Hirshfeld_spin": 0.1}], "angles_degrees": {"Br–Mo–Br": [120]}, "zero_point_energy_eV": 0.069, "harmonic_wavenumbers_cm⁻¹": "50 64 64 245 348 348", "atoms_Å": "Mo 0.000 0.000 0.000; Br 1.140 -1.390 -1.549; Br 0.036 2.357 -0.272; Br -1.175 -0.967 1.822"}}, {"species": "MoBr3⁺", "spin": "triplet", "⟨S²⟩_in_ωB97M-V": 2.02, "spins_relaxed": ["singlet", "triplet", "quintet"], "electronic_energies_of_other_low_spins_over_this_one_eV": {"singlet": {"ωB97M-V": 0.22, "PBE0-D3(BJ)": 0.28, "r²SCAN-D4": 0.22, "B2GP-PLYP-D3(BJ)": 0.24, "note": "This is a mixture of spins (⟨S²⟩ is 0.79 in ωB97M-V), so the pure singlet's gap may differ much."}}, "starts_relaxed": {"by the learned potential": 40, "by DFT": 15}, "in_ωB97X-D3(BJ)": {"parts": [{"part": "Mo", "count": 1, "Hirshfeld_charge_e": 0.7, "Hirshfeld_spin": 1.83}, {"part": "Br", "count": 1, "distances_Å": {"Mo–Br": 2.307}, "Hirshfeld_charge_e": 0.07, "Hirshfeld_spin": 0.15}, {"part": "Br", "count": 2, "distances_Å": {"Mo–Br": 2.289}, "Hirshfeld_charge_e": 0.12, "Hirshfeld_spin": 0.01}], "angles_degrees": {"Br–Mo–Br": [115, 129]}, "zero_point_energy_eV": 0.072, "harmonic_wavenumbers_cm⁻¹": "15 29 74 284 368 390", "atoms_Å": "Mo 0.000 0.000 0.000; Br 0.307 -1.299 -1.881; Br 0.305 2.247 -0.309; Br -0.926 -1.087 1.788"}}, {"species": "MoBr3⁻", "spin": "quintet", "⟨S²⟩_in_ωB97M-V": 6.02, "spins_relaxed": ["singlet", "triplet", "quintet"], "starts_relaxed": {"by the learned potential": 40, "by DFT": 11}, "in_ωB97X-D3(BJ)": {"parts": [{"part": "Mo", "count": 1, "Hirshfeld_charge_e": 0.25, "Hirshfeld_spin": 3.57}, {"part": "Br", "count": 2, "distances_Å": {"Mo–Br": 2.531}, "Hirshfeld_charge_e": -0.43, "Hirshfeld_spin": 0.14}, {"part": "Br", "count": 1, "distances_Å": {"Mo–Br": 2.482}, "Hirshfeld_charge_e": -0.39, "Hirshfeld_spin": 0.15}], "angles_degrees": {"Br–Mo–Br": [106, 107, 148]}, "zero_point_energy_eV": 0.053, "harmonic_wavenumbers_cm⁻¹": "22 54 69 188 263 267", "atoms_Å": "Mo 0.000 0.000 0.000; Br 1.075 -1.978 -1.156; Br -0.370 2.502 0.050; Br -1.235 -0.934 1.940"}}], "run_times": ["ωB97X-D3(BJ) relaxations of a neutral species, with its vibrations, and its single points in four functionals and with spin–orbit coupling, and its ions at that structure, its Hartree–Fock orbitals and its dipole in small fields, in PySCF (4 atoms): 676 s on 8 vCPUs (Intel Xeon).", "CCSD(T) in a quadruple-zeta basis, in PySCF, 6 runs (4 atoms): 706 to 1,434 s each on 16 vCPUs (AMD EPYC, Intel Xeon).", "search over the ions' shapes, conformers and spins, with the learned potential OrbMol-v2, 2 runs (3 to 4 atoms): 26 s each on 4 vCPUs (AMD EPYC, Intel Xeon).", "ωB97X-D3(BJ) relaxations of a cation, with its vibrations, and its single points in four functionals and with spin–orbit coupling, in PySCF (4 atoms): 1,790 s on 8 vCPUs (AMD EPYC).", "ωB97X-D3(BJ) relaxations of an anion, with its vibrations, and its single points in four functionals and with spin–orbit coupling, in PySCF (4 atoms): 1,508 s on 8 vCPUs (AMD EPYC).", "ωB97X-D3(BJ) relaxations of a neutral species, with its vibrations, and its single points in four functionals and with spin–orbit coupling, and its ions at that structure, its Hartree–Fock orbitals and its dipole in small fields, in PySCF, 2 runs (1 to 3 atoms): 18 to 620 s each on 4 vCPUs (AMD EPYC).", "CCSD(T) in a quadruple-zeta basis, in PySCF, 6 runs (3 atoms): 250 to 363 s each on 8 vCPUs (AMD EPYC, Intel Xeon).", "ωB97X-D3(BJ) relaxations of a cation, with its vibrations, and its single points in four functionals and with spin–orbit coupling, in PySCF, 2 runs (1 to 3 atoms): 17 to 874 s each on 4 vCPUs (AMD EPYC, Intel Xeon).", "ωB97X-D3(BJ) relaxations of an anion, with its vibrations, and its single points in four functionals and with spin–orbit coupling, in PySCF, 2 runs (1 to 3 atoms): 22 to 630 s each on 4 vCPUs (AMD EPYC).", "CCSD(T) in a quadruple-zeta basis, in PySCF, 3 runs (1 atoms): 13 to 16 s each on 4 vCPUs (AMD EPYC)."]}